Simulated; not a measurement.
{"formula": "RbFe(SeO3)(SeO4)", "space_group": "R-3m", "property": "magnetic ground state among collinear orders", "method": {"name": "r²SCAN+U (U = 2.5 eV on Fe)", "program": "dft", "known_error": "On oxides and halides with a U in our tests, it told rightly whether a magnet has a net moment or is an antiferromagnet in 158 of 184, missed measured ordered moments by 0.3 μB on average, and gave an order to 10 of 11 that really have none. Its competing phases and elements may have used one too. Put on one zero, their energies agreed within 0.13 meV per atom in nine of ten, but about one magnetic run in fifty ended in another state."}, "notes": ["The moments are spins alone, and a site's is that within a sphere whose radius is about 0.4 of its atom's shortest bond.", "A label such as O2 counts that element's sites, in the structure's order.", "In our tests on oxides, the gap in r²SCAN with a U missed measured ones by 0.5 eV on average, and was about as often too wide as too narrow."], "caution": "Some of these results are doubtful; see the notes after them.", "structure": {"cell": {"a": 5.447, "c": 40.867}, "sites": [["Rb", "3a", 0, 0, 0], ["Rb", "3b", 0, 0, 0.5], ["Fe", "6c", 0, 0, 0.0981], ["Se", "6c", 0, 0, 0.2289], ["Se", "6c", 0, 0, 0.385], ["O", "6c", 0, 0, 0.3455], ["O", "18h", 0.1594, 0.8406, 0.791], ["O", "18h", 0.1646, 0.8354, 0.6012]], "relaxed_in": "r²SCAN+U (U = 2.5 eV on Fe)", "starting_structure": "a measured one from the Crystallography Open Database"}, "values": {"magnetic_order": "antiferromagnetic", "kind_of_order_is_decided_in_this_method": true, "net_moment_μB_per_formula_unit": 0.0, "site_moments_μB": {"Fe": [3.99, -3.99], "O2": [0.1, -0.1], "O3": [0.04, -0.04]}, "list_of_orders": [{"order": "the ground state's order (spins opposed in 2/3 of the Fe–Fe pairs at 5.45 Å, 1/3 at 6.42 Å and none at 8.02 Å)", "energy_meV_per_magnetic_atom": -16.6}, {"order": "spins opposed in 2/3 of the Fe–Fe pairs at 5.45 Å, 2/3 at 6.42 Å and none at 8.02 Å", "energy_meV_per_magnetic_atom": -16.6}, {"order": "spins opposed in 2/3 of the Fe–Fe pairs at 5.45 Å, 1/3 at 6.42 Å and all at 8.02 Å", "energy_meV_per_magnetic_atom": -16.6}, {"order": "spins opposed in 2/3 of the Fe–Fe pairs at 5.45 Å, 2/3 at 6.42 Å and all at 8.02 Å", "energy_meV_per_magnetic_atom": -16.6}, {"order": "parallel spins", "energy_meV_per_magnetic_atom": 0}]}, "ground_state": {"method": "r²SCAN+U", "program": "dft", "energy_above_hull_meV_per_atom": 0}, "notes_on_the_results": {"notes": ["By their coarse meshes of k-points, the list's energies can be several meV off.", "Spins are opposed in 2/3 of the Fe–Fe pairs at 5.45 Å and in 1/3 at 6.42 Å. The spins form (101) layers 0.9 to 3.8 Å apart, two up and two down.", "This is the lowest state found from nine collinear starts. The list's distances and energies, per Fe, are from rougher runs with fewer k-points, on the structure relaxed from parallel spins. With the full k-points, and relaxed only where that promised a gain, this state lies 16.6 meV per Fe below parallel spins. Relaxing this order promised next to no gain, so its structure is the one to which the parallel start relaxed. The list leaves out further states, from −0.1 up.", "By our own fit to the orders' energies, the Fe–Fe pairs at 5.45 Å favour opposed spins, yet this order has 1/3 of them parallel. So a non-collinear order, which this search leaves out, is likely to be lower."]}}